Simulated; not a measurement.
{"formula": "Rb4CaBr6", "space_group": "R-3c", "property": "Raman spectrum", "method": {"name": "harmonic modes at Γ, from force constants by displacements in r²SCAN+rVV10, and Born charges and Raman tensors by perturbation theory in r²SCAN, with Placzek's formula for a powder's areas at 532 nm and 300 K, off resonance", "program": "The DFT code, with our own scripts for the modes, their symmetries and their areas", "known_error": "In our tests on 40 insulators, half of 110 measured Raman lines were met within 1.4%, and nine in ten within 7%; the line of largest area was the one that is measured strongest in 8 of 10 crystals (whose spectra we took from memory), and no efficiency was set against a measured one."}, "notes": ["Strongest means of largest area. Widths aren't calculated, and a narrow line may stand taller.", "The remaining notes are on the crystal's structure and ground state.", "The gap of a halide in r²SCAN+rVV10 is typically 25 to 35% too narrow, by our tests."], "structure": {"cell": {"a": 13.056, "c": 16.322}, "sites": [["Rb", "6a", 0, 0, 0.25], ["Rb", "18e", 0.3762, 0, 0.25], ["Ca", "6b", 0, 0, 0], ["Br", "36f", 0.0306, 0.1936, 0.3975]], "relaxed_in": "r²SCAN+rVV10", "starting_structure": "a calculated one from the Materials Cloud three-dimensional crystals database, as copied in the data set Massive Atomic Diversity"}, "values": {"lines_allowed_by_symmetry": 14, "strongest_line_cm-1": 132, "strongest_line_percent_of_area": 44, "strongest_line_efficiency_1e-9_per_cm_per_sr": 19, "total_efficiency_1e-9_per_cm_per_sr": 44, "lines": [{"frequency_cm-1": 24, "symmetry": "Eg", "area_percent_of_strongest": null, "kinetic_energy_and_motion": "Rb 54%, Br 46%"}, {"frequency_cm-1": 48, "symmetry": "A1g", "area_percent_of_strongest": null, "kinetic_energy_and_motion": "Rb 68%, Br 32%"}, {"frequency_cm-1": 58, "symmetry": "Eg", "area_percent_of_strongest": "<1", "kinetic_energy_and_motion": "Rb 84%, Br 16%"}, {"frequency_cm-1": 63, "symmetry": "Eg", "area_percent_of_strongest": "<1", "kinetic_energy_and_motion": "Rb 54%, Br 46%"}, {"frequency_cm-1": 66, "symmetry": "A1g", "area_percent_of_strongest": 3, "kinetic_energy_and_motion": "Br 70%, Rb 30%"}, {"frequency_cm-1": 70, "symmetry": "Eg", "area_percent_of_strongest": 22, "kinetic_energy_and_motion": "Br 79%, Rb 21%"}, {"frequency_cm-1": 75, "symmetry": "Eg", "area_percent_of_strongest": 9, "kinetic_energy_and_motion": "Rb 81%, Br 19%"}, {"frequency_cm-1": 84, "symmetry": "Eg", "area_percent_of_strongest": 23, "kinetic_energy_and_motion": "Br 52%, Rb 48%"}, {"frequency_cm-1": 86, "symmetry": "Eg", "area_percent_of_strongest": 21, "kinetic_energy_and_motion": "Br 85%, Rb 15%"}, {"frequency_cm-1": 98, "symmetry": "A1g", "area_percent_of_strongest": 17, "kinetic_energy_and_motion": "Br 98%"}, {"frequency_cm-1": 99, "symmetry": "Eg", "area_percent_of_strongest": 13, "kinetic_energy_and_motion": "Br 71%, Rb 29%"}, {"frequency_cm-1": 107, "symmetry": "Eg", "area_percent_of_strongest": 12, "kinetic_energy_and_motion": "Br 96%"}, {"frequency_cm-1": 116, "symmetry": "Eg", "area_percent_of_strongest": 9, "kinetic_energy_and_motion": "Br 91%"}, {"frequency_cm-1": 132, "symmetry": "A1g", "area_percent_of_strongest": 100, "kinetic_energy_and_motion": "Br 100%"}], "optical_modes_by_where_symmetry_allows_them": {"Raman": "4A1g + 10Eg", "infrared": "6A2u + 11Eu", "neither Raman nor infrared": "5A1u + 6A2g"}, "mean_electronic_permittivity": 2.65}, "ground_state": {"method": "r²SCAN+rVV10", "program": "dft", "energy_above_hull_meV_per_atom": 0, "magnetic_order": "none"}, "notes_on_the_results": {"notes": ["Its lines under 50 cm⁻¹ aren't counted among the strongest, in the shares or in the efficiencies. They lie close to the laser's own line, and their areas go nearly as the inverse square of an unsure frequency. As calculated, and in percent of the strongest line above 50 cm⁻¹, those areas are 8 at 24 and 10 at 48 cm⁻¹.", "In the vibration at 132 cm⁻¹, with the largest move of an atom taken as 0.1 Å, the first-order changes of length include +0.10 Å for Ca–Br (2.89 Å long) and −0.10 to +0.03 Å for Rb–Br (3.37 to 3.65 Å long, and changing most at 3.55).", "For the three strongest lines above 50 cm⁻¹, the sites with at least 15% of the kinetic energy are: Br (100%) in the A1g line at 132 cm⁻¹; Br (52%), Rb1 (25%) and Rb2 (23%) in the Eg line at 84 cm⁻¹; Br (79%) and Rb2 (21%) in the Eg line at 70 cm⁻¹. An element's sites are numbered in the structure's order.", "A separate calculation of its harmonic spectrum, by frozen waves, found no imaginary mode at its own wavevectors."]}, "run_times": {"this_property": ["r²SCAN+rVV10 finite-difference Γ-point phonons with their ground state (22 atoms, 3×3×3 k-mesh): 98 s on 16 vCPUs (AMD EPYC).", "r²SCAN DFPT permittivity and Born charges with their ground state (22 atoms, 3×3×3 k-mesh, further k-points of its own for the field's response): 18 s on 16 vCPUs (AMD EPYC).", "r²SCAN DFPT Raman tensors and χ⁽²⁾ with their ground state (22 atoms, 2×2×2 k-mesh, further k-points of its own for the field's response): 2.1 min on 16 vCPUs (Intel Xeon).", "Together these used 65 vCPU-minutes."]}}